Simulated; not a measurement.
{"material": "amorphous Hf₅₆Si₂₆La₁₈ oxide", "nominal_atomic_percent": {"Hf": 19.24, "La": 6.19, "O": 65.64, "Si": 8.93}, "how_its_cells_were_made": "The learned potential PET-MAD-S 1.6 cooled 6 melts of about 98 atoms (starting temperature 4200 to 4500 K) at 93 to 99 K/ps, with its pressure corrected to DFT's, to 45% of their starting temperature, and then to 300 K in a few ps. VASP, in r²SCAN+rVV10 without spin, then relaxed each glass's atoms and volume at 0 K. Springs kept the hot anions from pairing. So fast a quench leaves more disorder than a real glass has, and the composition may really crystallise or unmix.", "cell": "Number 5 of 6. One cell's values scatter about the glass's.", "atoms_in_the_cell": {"Hf": 19, "La": 6, "O": 65, "Si": 9}, "structure": {"method": "A learned potential's quench, last relaxed in r²SCAN+rVV10 by our DFT code.", "cubic_cell_side_angstrom": 10.925, "positions_angstrom": {"Hf": [[3.37, 6.21, 2.98], [6.83, 7.66, 1.99], [0.62, 10.48, 9.9], [6.04, 6.95, 5.25], [8.86, 4.58, 1.63], [2.65, 0.21, 3.96], [7.31, 5.07, 7.68], [9.7, 3.15, 5.24], [3.61, 8.82, 0.58], [4.39, 2.77, 4.43], [2.86, 4.91, 10.69], [10.6, 1.1, 2.75], [5.98, 4.7, 0.26], [3.68, 5.6, 6.97], [9.3, 6.92, 4.67], [0.3, 2.57, 10.66], [6.23, 9.46, 9.81], [1.45, 3.73, 2.61], [0.45, 9.22, 5.41]], "La": [[7.18, 0.32, 4.42], [1.99, 2.69, 7.45], [3.66, 1.33, 0.77], [4.3, 10.38, 6.98], [7.63, 1.63, 9.8], [0.19, 7.38, 1.63]], "O": [[6.14, 0.13, 8.71], [9.45, 3.25, 9.89], [1.67, 5.41, 1.42], [7.82, 6.32, 6.08], [7.61, 8.69, 8.43], [9.72, 0.44, 8.97], [6.4, 9.75, 2.71], [10.34, 9.32, 0.12], [5.0, 7.76, 3.28], [3.0, 7.36, 7.5], [3.64, 9.92, 2.42], [3.93, 6.37, 5.03], [4.3, 5.7, 1.14], [10.51, 8.29, 3.77], [4.48, 3.61, 6.44], [4.46, 3.47, 10.8], [6.66, 5.42, 9.54], [5.62, 6.12, 7.11], [7.12, 5.72, 1.64], [2.02, 3.17, 0.57], [6.37, 2.58, 3.92], [1.76, 1.58, 2.54], [0.71, 7.23, 5.88], [10.86, 0.85, 0.62], [1.32, 1.44, 9.34], [7.79, 10.36, 10.85], [9.18, 1.48, 4.24], [7.52, 7.45, 3.89], [1.85, 4.77, 6.29], [5.65, 1.35, 6.13], [4.26, 1.36, 3.1], [2.56, 7.76, 2.05], [4.16, 8.95, 9.13], [6.01, 5.07, 4.3], [3.38, 4.02, 3.24], [7.72, 3.69, 5.95], [9.72, 5.62, 0.06], [8.55, 8.28, 1.36], [0.68, 4.46, 9.55], [4.72, 10.2, 4.66], [4.0, 1.67, 8.09], [3.19, 4.67, 8.69], [0.11, 10.67, 6.79], [1.52, 9.14, 8.7], [9.24, 8.59, 6.07], [4.92, 10.48, 0.18], [0.42, 2.95, 4.19], [2.38, 9.73, 5.48], [10.03, 2.14, 6.96], [7.37, 3.31, 0.71], [9.68, 6.01, 2.78], [9.23, 5.29, 8.27], [6.56, 8.98, 6.05], [9.11, 10.74, 2.2], [2.22, 10.18, 0.16], [1.47, 5.67, 3.84], [10.46, 3.18, 1.7], [8.49, 3.98, 3.61], [8.35, 10.84, 6.79], [6.45, 3.07, 8.18], [0.62, 10.68, 3.88], [2.92, 1.63, 5.37], [5.61, 8.05, 0.41], [10.3, 5.16, 5.39], [2.65, 7.22, 10.25]], "Si": [[4.93, 9.43, 3.28], [7.11, 3.92, 4.44], [7.96, 9.15, 6.93], [0.93, 5.73, 5.38], [2.75, 8.1, 8.87], [9.99, 4.81, 9.59], [8.96, 9.78, 0.9], [5.24, 2.4, 7.32], [9.78, 0.56, 7.35]]}}, "density": {"method": "The volume that VASP's r²SCAN+rVV10 gave after the learned potential's quench.", "known_error": "It was 4% from the measured density (root mean square) in 45 oxide glasses and dense films.", "g_per_cm3": 7.03}, "thermal_conductivity": {"method": "Calculated by the harmonic theory of Allen and Feldman, in r²SCAN+rVV10 without spin, by our plane-wave PAW DFT code. That relaxed the cell's atoms again at its volume, to 0.003 eV/Å, and found its force constants by perturbation theory, at 500 eV and Γ. They were interpolated to 4×4×4 wavevectors, with the long-ranged forces of the Born charges. A mode's diffusivity sums its couplings to the others by the heat flux, and we gave that sum's delta function a Gaussian's standard deviation of 1.2 meV, which is four spacings of the lower half of the modes. The modes have Bose–Einstein statistics, and the structure is frozen at every temperature. Anharmonicity, the long free paths of sound waves, any electrons' heat and a film's interfaces are left out.", "known_error": "It usually reads low, and it failed its check on films. For about 55 bulk oxide glasses at room temperature, it gave a median 0.8 of the measured value, and 0.65 to 1.1 for eight in ten. About a quarter of those were measured as diffusivities, which we multiplied by our own heat capacities. For 19 oxide and nitride films the median was 0.8 too, but that range was 0.5 to 1.6, and it predicted the changes between one laboratory's films no better than assuming none. In–Zn and In–Ga–Zn oxides read 0.45 to 0.75, and no oxide of Hf or Zr could be checked. Other temperatures are nearly unchecked, and the cold values can be much lower still, as Si₃N₄'s was at 100 K.", "at_300_k_w_per_m_k": 0.662, "along_x_y_and_z_at_300_k_w_per_m_k": [0.707, 0.641, 0.639], "by_temperature_w_per_m_k": {"100 K": 0.343, "150 K": 0.462, "200 K": 0.551, "250 K": 0.615, "300 K": 0.662, "400 K": 0.722, "500 K": 0.756, "600 K": 0.776}}, "dielectric_response": {"method": "Perturbation theory in r²SCAN+rVV10 by our DFT code, on a shifted 2×2×2 mesh, with the ions' part from the harmonic modes at Γ. One soft mode can dominate that part in a cell.", "known_error": "These weren't themselves checked against measurements. In 356 oxide cells both constants were a median 2% above those of a method in VASP, whose static constant erred by about 25% against measured oxides. That one was 1.6 to 1.8 times too high for five of nine films with much La or Zr, and only 0.4 to 0.6 of the four highest measured constants, those of Nb₂O₅, SrTa₂O₆, LaLuO₃ and a bismuth borate.", "electronic_dielectric_constant": 3.75, "static_dielectric_constant": 16.2, "mean_born_charges_e": {"Hf": 4.86, "La": 4.22, "O": -2.28, "Si": 3.38}}, "run_times": ["r²SCAN+rVV10 relaxation, perturbation theory with a field and Allen–Feldman sums in our DFT code (99 atoms): 843 s on 16 vCPUs (AMD EPYC)."]}